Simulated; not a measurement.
{"formula": "Li3Cr3TiO8", "space_group": "R-3m", "property": "band gap", "method": {"name": "HSE06, without phonons or spin–orbit coupling", "program": "dft", "known_error": "In our tests on 44 magnetic insulators of 3d metals, HSE06 missed the measured gap, mostly an edge of absorption, by 0.7 eV on average, and was usually too wide."}, "notes": ["Whether the gap is direct is judged in the zone of the magnetic cell, which is twice as large as the crystal's primitive cell and folds its bands.", "Excitations within a partly filled d shell can absorb light far below this gap.", "The remaining notes are on the crystal's structure and ground state.", "r²SCAN+U can choose the wrong magnetic order, or give one to a crystal that really has none."], "caution": "The crystal's structure or ground state is in some doubt; see the notes after the results.", "structure": {"cell": {"a": 5.832, "c": 14.541}, "sites": [["Li", "9d", 0.5, 0, 0.5], ["Cr", "9e", 0.5, 0, 0], ["Ti", "3a", 0, 0, 0], ["O", "6c", 0, 0, 0.2588], ["O", "18h", 0.1623, 0.8377, 0.0725]], "relaxed_in": "r²SCAN+U (U = 1 eV on Cr and 1.4 eV on Ti)", "starting_structure": "a calculated one from the Materials Project"}, "values": {"band_gap_eV": 4.02, "gap_type": "indirect", "least_direct_gap_eV": 4.16, "sizes_of_the_largest_moments_within_atomic_spheres_μB": {"Cr": 2.46}}, "ground_state": {"method": "r²SCAN+U", "program": "dft", "energy_above_hull_meV_per_atom": 45, "band_gap_eV": 2.68, "magnetic_order": "antiferromagnetic"}, "notes_on_the_results": {"notes": ["The remaining notes are on the crystal's structure and ground state.", "In its magnetic order, a distortion shifts atoms by up to 0.02 Å, which is averaged out in the structure that is given."]}, "run_times": {"this_property": ["HSE06 single point with band energies (30 atoms, 24 k-points, bands at 5 k-points, spin-polarised): 73 s on 16 vCPUs (AMD EPYC)."]}}